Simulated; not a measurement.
{"formula": "NaCu6InO8", "space_group": "Pm-3", "property": "a calculation that gave no result", "of": {"calculation": "magnetocrystalline anisotropy", "settings": {"functional": "r2SCAN", "self-consistent": false}}, "method": {"name": "magnetocrystalline anisotropy, for the crystal as relaxed in r²SCAN+U (U = 3 eV on Cu)", "program": "dft"}, "notes": ["The remaining notes are on the crystal's structure and ground state.", "In our tests on ten oxides and oxychlorides of divalent Cu, the gap in r²SCAN with a U missed measured ones by 0.4 eV on average, and was from 1.0 too narrow to 0.4 too wide.", "r²SCAN+U can choose the wrong magnetic order, or give one to a crystal that really has none."], "caution": "The crystal's structure or ground state is in some doubt; see the notes after the results.", "structure": {"cell": {"a": 5.51}, "sites": [["Na", "1a", 0, 0, 0], ["Cu", "6f", 0.2455, 0, 0.5], ["In", "1b", 0.5, 0.5, 0.5], ["O", "8i", 0.2583, 0.2583, 0.2583]], "relaxed_in": "r²SCAN+U (U = 3 eV on Cu)", "starting_structure": "a calculated one, made by putting other elements into a structure from the Materials Project or the Crystallography Open Database and relaxing it with the learned potential PET-OMat"}, "ground_state": {"method": "r²SCAN+U", "program": "dft", "energy_above_hull_meV_per_atom": 64, "magnetic_order": "antiferromagnetic"}, "notes_on_the_results": {"notes": ["The anisotropy is not settled, since spin–orbit coupling cants the spins or mixes the levels too strongly for second variation to hold. Second variation gives K = 0.138 MJ/m³, which isn't given as a value. Spin–orbit coupling is added to the collinear state by second variation. In r²SCAN the spin moments within atomic spheres are Cu ±0.52, O ±0.07 μB. This calculation leaves out the U, so its moments and gap differ from the ground state's. Without spin–orbit coupling, and on a rough k-mesh, the gap is about 0.3 eV. The finest k-mesh has 432 points, with 183 empty bands and a smearing of 0.05 eV.", "The remaining notes are on the crystal's structure and ground state.", "In its magnetic order, a distortion strains the crystal by up to 0.2% and shifts atoms by up to 0.05 Å, which is averaged out in the structure that is given."]}, "run_times": {"this_calculation": ["r²SCAN single point with force-theorem magnetic anisotropy, 2 runs (32 atoms, 54 k-points, spin-polarised): 2.7 min and 8.3 min (432-point k-mesh for the non-self-consistent bands) on 16 vCPUs (Intel Xeon).", "pymatgen, Ewald sums of magnetic dipoles: 1 s on 4 vCPUs (AMD EPYC).", "Together these used 2.9 vCPU-hours."]}}